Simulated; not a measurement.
{"formula": "La2InBi", "space_group": "Cmcm", "property": "electric field gradients and quadrupole couplings", "method": {"name": "r²SCAN+rVV10", "program": "dft", "known_error": "In our tests on 74 crystals, 83 quadrupole couplings of various elements lay typically 10% from the measured ones, and within 25% four times in five, though small ones can be far off."}, "notes": ["The gradients are for atoms at rest. Vzz is the tensor's principal value of largest size. A coupling is the size of eQVzz/h, for the isotope's tabulated quadrupole moment Q (Stone, IAEA, INDC(NDS)-0833, 2021, and for Bi arXiv:2503.19488). A site's number counts its element's sites in the structure's order. The gradients are calculated with harder PAW data than usual, which can change the gradients at elements other than Bi by about a tenth.", "Spin–orbit coupling is left out, which can move the gradients at and beside In and Bi. In our tests it moved some heavy elements' by next to nothing, and Bi's in Bi₂Se₃ by over half."], "caution": "Some of these results are doubtful; see the notes after them.", "structure": {"cell": {"a": 4.777, "b": 25.448, "c": 4.606}, "sites": [["La", "4c", 0, 0.0615, 0.25], ["La", "4c", 0, 0.3173, 0.25], ["In", "4c", 0, 0.462, 0.25], ["Bi", "4c", 0, 0.1884, 0.25]], "relaxed_in": "r²SCAN+rVV10", "starting_structure": "a calculated one from the Alexandria database"}, "values": {"sites": {"La1": {"Vzz_1e21_V_per_m2": 2.87, "asymmetry": 0.51, "isotope": "139La", "quadrupole_coupling_size_MHz": 14.3, "highest_NQR_line_MHz": 2.98}, "La2": {"Vzz_1e21_V_per_m2": 2.23, "asymmetry": 0.4, "isotope": "139La", "quadrupole_coupling_size_MHz": 11.1, "highest_NQR_line_MHz": 2.34}, "In": {"Vzz_1e21_V_per_m2": -11.1, "asymmetry": 0.64, "isotope": "115In", "quadrupole_coupling_size_MHz": 207, "highest_NQR_line_MHz": 33.3}, "Bi": {"Vzz_1e21_V_per_m2": -7.5, "asymmetry": 0.08, "Vzz_axis": "along b (towards a neighbouring La)", "isotope": "209Bi", "quadrupole_coupling_size_MHz": 76.5, "highest_NQR_line_MHz": 12.7}}}, "ground_state": {"method": "r²SCAN+rVV10", "program": "dft", "energy_above_hull_meV_per_atom": 43, "magnetic_order": "none"}, "notes_on_the_results": {"notes": ["By Löwdin's projections, Bi's p orbital along the axis of Vzz holds 1.29 electrons, and the two across it 1.29 each on average. These counts move charge from anions to cations, so they compare only between sites with like neighbours, and to about 0.03 electron. In our tests an imbalance of under 0.2 electron followed the gradient poorly.", "At La1, La2 and In, a coarser mesh of k-points may change the gradient by up to a quarter, or by 0.04 × 10²¹ V/m² where it is small."]}, "run_times": {"this_property": ["r²SCAN+rVV10 single point with electric field gradients, 2 runs (8 atoms, 800 eV cutoff): 51 s (704 k-points) and 90 s (1,440 k-points) on 16 vCPUs (AMD EPYC).", "r²SCAN+rVV10 single point (8 atoms, 324 k-points): 20 s on 16 vCPUs (AMD EPYC).", "Together these used 43 vCPU-minutes."]}}